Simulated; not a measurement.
{"formula": "Sr2MgMoO6", "space_group": "I4/m", "property": "point defect", "of": {"defect": "Li on Sr's site"}, "method": {"name": "r²SCAN supercell at one k-point, searched from several starting structures in PBEsol, corrected for its size, and set against HSE06's band edges", "program": "VASP 6.6.1, with our DFT code for the band edges and the permittivity, and pydefect 0.10.1 for the correction", "known_error": "Twenty-four acceptors' levels were 0.26 eV from measured ones on average, and mostly too deep; formation energies were 0.5 eV off for Schottky and Frenkel pairs, nearly all in halides, and a like calculation of neutral oxygen vacancies was 0.8 eV off."}, "notes": ["Charges from +1 to −1 were calculated, in a supercell of 60 atoms whose images lie 9.6 Å apart. There, at one mean-value k-point, away from Γ, VASP relaxed eleven defect structures with PBEsol, and then, with r²SCAN, the best at each charge that the defect held. A relaxation stops, often at its first step in the second functional, once it is predicted to gain under 4 meV more in the first or 8 meV in the second, and that gain is counted. One that runs out of steps may have up to 50 meV left. The size correction (after Kumagai and Oba) uses a static permittivity of 21 to 25 by axis.", "This Li has no valence electron left to give once the defect's charge is −1, so at +1 the further holes are on the host's atoms. Only the nearest neighbours are listed, so longer bonds may be left out. In such a compound of Mo, HSE06's gap may be too wide as well as too narrow, and the levels' depths err with it. The edges' error also passes into the formation energies of charged states, and of those with a shallow or localised carrier.", "The remaining notes are on the crystal's structure and ground state.", "A measured crystal that otherwise matches it is reported with a distortion to a lower symmetry, which the calculated one lacks.", "The gap in r²SCAN is typically 20 to 30% too narrow, by our tests."], "caution": "Some of these results are doubtful; see the notes after them.", "structure": {"cell": {"a": 5.559, "c": 7.959}, "sites": [["Sr", "4d", 0, 0.5, 0.25], ["Mg", "2a", 0, 0, 0], ["Mo", "2b", 0, 0, 0.5], ["O", "4e", 0, 0, 0.259], ["O", "8h", 0.2239, 0.2946, 0]], "relaxed_in": "r²SCAN", "starting_structure": "a measured one from the Crystallography Open Database"}, "values": {"host_band_gap_eV": 3.54, "stable_charges": [1, -1], "further_charges_may_be_stable": true, "transition_levels": [{"charges": "+1/-1", "above_valence_band_eV": 0.86, "below_conduction_band_eV": 2.68}], "formation_energy_with_fermi_level_at_valence_band_top_eV": {"+1": 1.72, "-1": 3.44}, "formation_energy_with_fermi_level_in_mid_gap_eV": 1.67, "growth_for_these_energies": {"favours_the_defect": "most", "chemical_potentials_from_elements_at_0_K_eV": {"Li": -2.61, "Sr": -5.3}, "in_equilibrium_with": ["O₂ gas at 1000 K and 1 bar", "solid MgO from the Materials Project", "solid SrMoO₄ from the Materials Project", "solid Li₄MoO₅"]}}, "ground_state": {"method": "r²SCAN", "program": "our DFT code", "energy_above_hull_meV_per_atom": 0, "magnetic_order": "none"}, "notes_on_the_results": {"notes": ["Aligned by the mean electrostatic potential, HSE06's valence-band top lies 0.73 eV below r²SCAN's, and its conduction-band bottom 0.24 eV above r²SCAN's, whose gap is 2.57 eV with the supercell's settings. Unless it is said below, a deep level stays put while those edges move, so its depth changes by that edge's shift.", "The level (+1/−1) takes more than one electron at once, but there the charge 0 lies 0.05 eV higher with its hole self-trapped (and its self-interaction taken out), so near that a negative U isn't shown.", "At a charge of −1, it has 6 O at 2.05 to 3.17 Å, where Sr had 12 O at 2.61 to 3.00 Å (of which 6 O are now 3.07 to 3.64 Å away), and lies 0.9 Å off the site. At a charge of +1, it has 8 O at 2.08 to 2.92 Å, where Sr had 12 O at 2.61 to 3.00 Å (of which 4 O are now 3.10 to 3.60 Å away), and lies 0.8 Å off the site, and one O atom has moved 1.5 Å off its site, and two O have formed a bond of 1.50 Å.", "The following capture's numbers are only for information, and aren't settled, since one of its two states is never stable. At a charge of 0 the defect can capture an electron from the conduction-band bottom, which frees 2.73 eV. The atoms then move, by 3.4 amu^½ Å in mass-weighted distance, and give 1.33 eV to phonons, so the emission peaks at 1.40 eV. Of that relaxation, 0.42 eV is the correction for the cell's size, mostly for the ions' polarisation beyond it. The motion and its forces are only those within the cell. By the forces that set off that motion, the phonons' mean energy is 52 meV, and so the Huang–Rhys factor is 26. That makes the band 0.62 eV wide at half its height in the cold, and 0.71 eV at 300 K. The two states' parabolas cross 0.37 eV up, which is the classical barrier to capture without light. Any error in HSE06's gap passes into these energies. This capture is at the level (0/−1), 0.81 eV above the valence-band top and 2.73 eV below the conduction-band bottom. That isn't among the levels above, since the state at a charge of 0 misses being stable by 0.05 eV where it comes nearest. In that state the hole traps itself. 69% of its orbital is on one O, with 15% on another O nearby. The first O's bond to Mo, of 1.86 Å, lengthens by 0.22 Å, its bond to Mg, of 2.05 Å, shortens by 0.01 Å, and its 3 bonds to Sr, of 2.71 to 2.96 Å, change by between −0.07 and +0.06 Å.", "With the Fermi level at the valence-band top, the formation energy is 2.63 eV at a charge of 0. By these runs that charge is never stable.", "O₂ is taken as no richer than at 1000 K and 1 bar, and all else is at 0 K. With the Fermi level less than 0.10 eV below the conduction-band bottom its energy is below zero, so it would form until it had pushed the Fermi level back.", "The remaining notes are on the crystal's structure and ground state.", "The crystal's relaxation began in space group P-1 with 10 atoms in the primitive cell, and ended within 0.03 Å of the higher symmetry of space group I4/m."]}, "run_times": {"this_property": ["Our DFT code, r²SCAN single point (10 atoms, 4×4×4 k-mesh): 7 s on 4 vCPUs (AMD EPYC).", "Our DFT code, r²SCAN single point (10 atoms, 7×7×7 k-mesh): 10 s on 16 vCPUs (AMD EPYC).", "Our DFT code, HSE06 single point with band energies (10 atoms, 4×4×4 k-mesh, bands at 1 k-point): 35 s on 16 vCPUs (AMD EPYC).", "Our DFT code, r²SCAN single point with band energies (10 atoms, 210 k-points, bands at 4 k-points): 16 s on 4 vCPUs (AMD EPYC).", "Our DFT code, r²SCAN DFPT Γ-point phonons, permittivity and Born charges with their ground state (10 atoms, 5×5×5 k-mesh, further k-points of its own for the field's response): 34 s on 16 vCPUs (AMD EPYC).", "pydefect, finite-size charge corrections, 25 runs: 2 to 3 s each on 4 vCPUs (AMD EPYC), summing to 63 s.", "Its runs, timed or not, include those on the perfect crystal, and any on an element, but not those behind its hull of competing phases."]}}